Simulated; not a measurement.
{"formula": "Ag2NpI8", "space_group": "C2/m", "property": "band gap", "method": {"name": "HSE06, without phonons or spin–orbit coupling", "program": "dft", "known_error": "We have no test on such magnets, and in our tests on four magnetic dioxides of actinides HSE06 missed the measured gap by 0.3 eV on average."}, "notes": ["Whether the gap is direct is judged in the zone of the magnetic cell, which is twice as large as the crystal's primitive cell and folds its bands.", "Spin–orbit coupling, which is left out, splits a partly filled f shell, and may change this gap markedly.", "The remaining notes are on the crystal's structure and ground state.", "A partly filled 5f shell has several states in r²SCAN, and a calculation can end in one that is up to 0.1 eV per atom above the lowest, with another gap and another ranking of the magnetic orders.", "The ground state's moments on neptunium are the spins alone, without the orbital moments that spin–orbit coupling brings. The real moments on neptunium, and their order, may be quite different, or they may vanish.", "r²SCAN puts the filled 5f levels of neptunium too high and the empty ones too low, so the real gap may be much wider than r²SCAN's, as it was by 1.5 to 2 eV in our tests of three dioxides.", "r²SCAN+rVV10 can choose the wrong magnetic order, or give one to a crystal that really has none."], "caution": "The crystal's structure or ground state is in some doubt; see the notes after the results.", "values": {"band_gap_eV": 1.77, "gap_type": "indirect", "least_direct_gap_eV": 1.8, "band_gap_with_spin_orbit_eV": null}, "structure": {"cell": {"a": 11.672, "b": 11.551, "c": 7.109, "beta": 107.5}, "sites": [["Ag", "4i", 0.1356, 0, 0.603], ["Np", "2a", 0, 0, 0], ["I", "4i", 0.2458, 0, 0.3101], ["I", "4i", 0.4172, 0, 0.8167], ["I", "8j", 0.0873, 0.1927, 0.7964]], "relaxed_in": "r²SCAN+rVV10", "starting_structure": "a calculated one from the Alexandria database"}, "ground_state": {"method": "r²SCAN+rVV10", "program": "dft", "energy_above_hull_meV_per_atom": 29, "band_gap_eV": 0.96, "band_gap_with_spin_orbit_eV": 0.88, "magnetic_order": "antiferromagnetic"}, "notes_on_the_results": {"notes": ["HSE06 with spin–orbit coupling isn't set up here for magnets. The change that the coupling makes in r²SCAN+rVV10 would leave a gap of 1.70 eV, but what it does to this partly filled shell there needn't hold in HSE06.", "The remaining notes are on the crystal's structure and ground state.", "The crystal's relaxation moved far from the starting structure."]}, "run_times": {"this_property": ["HSE06 single point with band energies, 2 runs (22 atoms, 6 k-points, bands at 9 k-points, spin-polarised): 34 to 37 min each on 32 vCPUs (Intel Xeon).", "PBEsol+U single point, with its SCF unconverged, 2 runs (22 atoms, 4 k-points, spin-polarised): 6.2 to 8.5 min each on 4 vCPUs (Intel Xeon).", "PBEsol+U single point (22 atoms, 4 k-points, spin-polarised): 9.0 min on 16 vCPUs (Intel Xeon).", "PBEsol+U single point (22 atoms, 4 k-points, spin-polarised): 3.0 min on 4 vCPUs (Intel Xeon).", "PBEsol+U search for the lowest filling of the orbitals (22 atoms, 4 k-points, spin-polarised, light settings): 22 min on 4 vCPUs (Intel Xeon).", "HSE06 single point with band energies, with its SCF unconverged (22 atoms, 6 k-points, bands at 9 k-points, spin-polarised): 4.3 min on 32 vCPUs (Intel Xeon).", "Together these used 45 vCPU-hours."]}}